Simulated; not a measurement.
{"material": "amorphous SiO₂/largely crystalline HfO₂ with an oxide layer of 50% Be and 50% Nb, at 10.9×10¹⁴ cations/cm²", "family": "thinner and thicker dipole layers between amorphous silica and largely crystalline hafnia", "design": {"dopant": "Nb", "codopant": "Be", "share": 50, "cations": 12}, "added_cations_1e14_per_cm2": {"Be": 5.44, "Nb": 5.44}, "method": "Learned potentials made this structure. NEP89 quenched the two films, and PET-MAD relaxed them, and then, with every mass set to 25 u, melted the middle of the stack at 5000 K, held it at 3200 K for 4.5 ps, cooled it to 1400 K in 9 ps and then to 100 K, and relaxed it. r²SCAN at 500 eV (PAW, Γ point, dipole correction) then relaxed it for up to 12 steps, towards 0.12 eV/Å. Atoms tagged 0 stayed where the potentials put them, and those tagged 2 moved as one body. The undoped stacks' and crystalline oxides' values were calculated beforehand in the DFT code, with the same PAW files. A threshold shift is the vacuum step of a blank, which is the same stack with a layer of HfO₂, less this stack's. The blank's layer has as many cations as this one. What HSE06 adds to the blank is taken from a blank with eight. No cell was tested for whether bonds still join the silica to the hafnia.", "check_against_measurements": "At this dose the method failed its check. With La, Al and Y, mean shifts from the blank were 0.37 V off, where predicting no shift gives 0.29, though the three came out in the measured order. From the stack with no layer, which wasn't the check's zero, they were 0.20 V off. The measured values were interpolated or scaled from other doses, and the other elements and quantities are unchecked at this one. No measured shift was compared for Be. No measured shift was compared for Nb.", "limits": "There is no silicon channel, gate metal or fixed charge, and the layer was put at the interface by hand. The potentials have no explicit long-range electrostatics. PET-MAD's energies favour large dipoles more than r²SCAN's do, so it probably exaggerates differences between layers. The slab's free faces can set its gap. The melt's height is fixed by an assumed volume for each oxide, which the added thickness mostly repeats.", "note": "This is one small glass. Its step scatters from glass to glass by 0.6 to 1.2 V, depending on the layer, so only the mean of many is a prediction. A state's shares are as the DFT code divides it among the atoms, and another division would give other shares.", "zero_of_the_shifts": "The blank only adds HfO₂ to HfO₂, which should shift nothing, yet its vacuum step lies 0.41 ± 0.05 V from that of the stack with no layer, for an unknown cause. So the zero of these shifts is unsure by about that much, and those from the blank were mostly more negative than the measured ones. This layer's mean shift is negative from the blank and positive from the stack with no layer, so the calculation doesn't show which way it moves a threshold.", "threshold_shift_of_all_cells_V": {"mean": -0.128, "standard_error": 0.07, "cells": 126, "mean_from_the_stack_with_no_layer": 0.292}, "r2SCAN": {"vacuum_step_hafnia_less_silica_eV": -1.623, "slab_gap_eV": 3.144, "highest_filled_state_shares": {"O": 0.94, "Si": 0.03, "Hf": 0.0, "Nb": 0.01, "Be": 0.02}, "lowest_empty_state_shares": {"O": 0.33, "Si": 0.0, "Hf": 0.08, "Nb": 0.59, "Be": 0.0}, "threshold_shift_V": -0.255, "largest_force_left_eV_per_angstrom": 0.11, "dopants": {"Be": {"effective_coordination_number": 3.33, "oxygen_bond_angstrom": 1.597, "share_of_its_oxygens_on_Si": 0.33, "share_of_its_oxygens_on_Hf": 0.56}, "Nb": {"effective_coordination_number": 4.52, "oxygen_bond_angstrom": 1.902, "share_of_its_oxygens_on_Si": 0.31, "share_of_its_oxygens_on_Hf": 0.42}}, "Si_O_Si_bridges": 41, "oxygens_on_one_Si": 15, "O_O_bonds": 0}, "structure_from_the_learned_potentials": {"cell_angstrom": [10.5, 10.5, 30.0], "elements": "O O O O O O Si O O O O Si O Si O O O O O O Si Si O O O Si O O Si Si O O Si O O O Si Si O O O Si O Si O Si O O O O O Si Si Si O O Si Si O Si O Si O Si O O O Si O O O Si O O O Hf O O O Hf Hf Hf O O O Hf Hf O O O O O O O O O O O Hf O O Hf O Hf O Hf O O Hf Hf O O Hf O O Hf Hf Hf O O O O O Hf Hf Hf O O O O O O Hf O O O Hf Hf O O Hf Hf O O O O Nb O Nb O Be O O Be Be O O Be O Be O O O Nb O O O Nb O O O Be O Nb O O Nb", "tags": "100011010110110101000100011010111101001101001011100110001101101100100010121122221211212212122221111112212112212121122112222121111212211211122212111111111111111111111111111111111", "positions_angstrom": [[10.009, 3.308, 14.846], [0.661, 9.747, 8.324], [6.392, 0.08, 6.059], [7.056, 6.276, 7.949], [9.409, 1.246, 11.958], [6.685, 4.422, 9.954], [3.548, 4.322, 8.571], [8.614, 5.372, 14.875], [1.014, 5.761, 5.701], [1.993, 8.941, 10.628], [10.17, 9.097, 11.934], [2.032, 4.522, 6.0], [4.368, 9.016, 13.058], [7.086, 5.143, 14.201], [0.21, 8.219, 6.206], [8.741, 2.096, 9.578], [8.786, 9.761, 7.049], [3.666, 5.364, 9.778], [6.623, 9.384, 8.473], [3.448, 2.837, 9.218], [7.683, 5.137, 8.88], [6.441, 9.563, 10.083], [4.848, 4.446, 7.602], [6.923, 8.059, 6.124], [3.56, 4.6, 5.348], [10.347, 5.941, 9.644], [4.814, 3.876, 11.682], [0.083, 6.417, 8.112], [1.597, 10.157, 9.627], [8.781, 2.547, 8.073], [6.43, 6.602, 14.008], [6.311, 8.115, 10.809], [9.782, 1.699, 14.912], [9.937, 1.208, 16.456], [0.452, 0.403, 5.946], [1.08, 2.83, 12.084], [10.4, 6.648, 6.502], [6.131, 1.59, 6.626], [0.556, 4.536, 10.08], [5.181, 10.452, 10.713], [1.228, 3.154, 5.551], [0.874, 4.364, 11.692], [7.602, 1.926, 7.186], [0.953, 1.858, 6.512], [0.465, 6.97, 10.69], [5.069, 4.354, 5.995], [8.748, 5.878, 9.853], [5.502, 1.549, 18.891], [10.166, 4.957, 12.539], [2.431, 1.623, 7.122], [10.278, 2.245, 7.566], [0.793, 1.27, 12.159], [8.221, 1.407, 10.898], [3.51, 1.493, 8.314], [5.62, 2.829, 5.674], [5.017, 1.381, 7.78], [8.832, 5.651, 16.543], [6.424, 3.803, 11.445], [8.871, 6.285, 6.016], [3.822, 5.169, 11.391], [0.866, 0.748, 10.564], [7.275, 6.494, 6.357], [7.174, 4.501, 12.714], [0.939, 8.174, 11.618], [2.263, 4.556, 7.612], [8.531, 4.134, 7.941], [6.958, 2.272, 11.431], [10.399, 9.663, 6.878], [6.222, 5.468, 5.602], [3.064, 0.186, 9.123], [3.302, 6.818, 15.279], [7.186, 9.444, 6.938], [10.046, 3.208, 18.668], [4.005, 10.239, 24.64], [3.952, 6.666, 20.925], [9.422, 7.973, 20.376], [9.242, 2.593, 22.638], [7.502, 7.799, 24.594], [7.508, 10.242, 24.642], [5.753, 3.84, 24.222], [5.712, 2.724, 20.521], [7.504, 1.182, 23.117], [9.445, 0.776, 19.257], [5.728, 6.648, 19.07], [4.003, 2.546, 24.589], [9.395, 8.946, 16.669], [4.008, 6.427, 23.116], [9.255, 0.063, 22.828], [0.515, 3.997, 20.775], [4.002, 4.99, 24.648], [3.931, 9.186, 20.761], [2.248, 2.586, 22.637], [0.508, 4.986, 24.652], [9.25, 7.84, 22.636], [5.757, 0.064, 22.825], [4.416, 3.531, 17.084], [6.199, 1.677, 15.969], [4.009, 1.416, 20.961], [2.224, 2.827, 20.588], [7.416, 6.708, 20.962], [9.533, 8.999, 14.72], [5.757, 9.092, 24.214], [5.75, 2.59, 22.634], [3.961, 5.408, 19.339], [7.503, 4.991, 24.652], [9.322, 2.584, 20.438], [7.786, 2.22, 17.997], [0.498, 2.544, 24.592], [9.252, 3.841, 24.226], [5.766, 8.19, 20.465], [5.756, 5.311, 22.832], [0.453, 9.301, 20.768], [7.505, 6.43, 23.122], [5.473, 1.086, 13.52], [2.203, 6.517, 18.975], [2.258, 9.088, 24.215], [0.508, 6.424, 23.119], [8.916, 9.934, 13.175], [2.359, 4.053, 18.802], [2.264, 7.836, 22.63], [7.497, 2.548, 24.595], [4.012, 7.797, 24.588], [9.256, 5.314, 22.84], [2.21, 8.033, 20.488], [4.004, 1.178, 23.114], [0.515, 5.146, 19.102], [0.535, 6.689, 20.908], [7.426, 1.477, 20.886], [0.533, 1.431, 21.023], [0.513, 7.795, 24.586], [3.98, 3.979, 20.757], [2.256, 5.308, 22.829], [9.256, 9.093, 24.22], [2.511, 0.764, 12.483], [3.538, 0.766, 17.095], [0.506, 10.235, 24.645], [7.286, 0.284, 18.921], [3.861, 0.083, 19.172], [1.065, 8.233, 16.356], [2.253, 0.06, 22.826], [0.504, 1.176, 23.119], [2.254, 3.84, 24.222], [10.31, 5.119, 17.006], [5.757, 7.839, 22.63], [7.747, 10.372, 10.646], [9.152, 6.112, 19.246], [7.33, 5.467, 19.425], [0.28, 0.895, 13.805], [1.673, 7.125, 14.85], [7.675, 4.868, 17.439], [0.104, 0.184, 20.168], [2.356, 5.006, 12.017], [1.674, 3.102, 16.191], [6.671, 1.296, 14.555], [0.586, 4.153, 15.821], [10.31, 8.432, 18.495], [7.71, 9.134, 20.25], [10.02, 4.749, 14.016], [8.255, 1.183, 14.358], [1.296, 8.492, 17.875], [7.68, 4.01, 20.57], [7.103, 9.099, 13.13], [0.83, 5.414, 14.812], [4.298, 0.268, 12.396], [1.625, 7.767, 13.032], [4.584, 6.444, 12.006], [7.857, 9.928, 17.294], [5.794, 7.81, 12.66], [6.406, 4.168, 15.288], [5.792, 4.194, 19.002], [8.528, 7.195, 16.715], [9.431, 1.93, 17.81], [5.599, 9.526, 18.937], [6.328, 3.151, 16.972], [2.378, 9.17, 18.752], [2.28, 1.547, 19.052], [2.882, 2.447, 17.348]]}, "structure_after_r2SCAN": {"cell_angstrom": [10.5, 10.5, 30.0], "elements": "O O O O O O Si O O O O Si O Si O O O O O O Si Si O O O Si O O Si Si O O Si O O O Si Si O O O Si O Si O Si O O O O O Si Si Si O O Si Si O Si O Si O Si O O O Si O O O Si O O O Hf O O O Hf Hf Hf O O O Hf Hf O O O O O O O O O O O Hf O O Hf O Hf O Hf O O Hf Hf O O Hf O O Hf Hf Hf O O O O O Hf Hf Hf O O O O O O Hf O O O Hf Hf O O Hf Hf O O O O Nb O Nb O Be O O Be Be O O Be O Be O O O Nb O O O Nb O O O Be O Nb O O Nb", "tags": "100011010110110101000100011010111101001101001011100110001101101100100010121122221211212212122221111112212112212121122112222121111212211211122212111111111111111111111111111111111", "positions_angstrom": [[9.969, 3.153, 14.722], [0.661, 9.747, 8.324], [6.392, 0.08, 6.059], [7.056, 6.276, 7.949], [9.406, 1.194, 11.917], [6.664, 4.388, 9.901], [3.548, 4.322, 8.571], [8.614, 5.233, 14.735], [1.014, 5.761, 5.701], [2.034, 8.868, 10.548], [10.179, 8.982, 11.784], [2.032, 4.522, 6.0], [4.371, 8.908, 13.041], [7.069, 5.029, 14.105], [0.21, 8.219, 6.206], [8.736, 2.038, 9.558], [8.786, 9.761, 7.049], [3.658, 5.373, 9.766], [6.623, 9.384, 8.473], [3.448, 2.837, 9.218], [7.683, 5.137, 8.88], [6.444, 9.472, 10.086], [4.848, 4.446, 7.602], [6.923, 8.059, 6.124], [3.56, 4.6, 5.348], [10.36, 5.857, 9.611], [4.786, 3.794, 11.616], [0.083, 6.417, 8.112], [1.615, 10.115, 9.6], [8.781, 2.547, 8.073], [6.406, 6.495, 14.019], [6.328, 8.015, 10.791], [9.78, 1.543, 14.794], [9.968, 1.013, 16.318], [0.452, 0.403, 5.946], [1.115, 2.741, 12.051], [10.4, 6.648, 6.502], [6.131, 1.59, 6.626], [0.548, 4.424, 9.995], [5.165, 10.335, 10.681], [1.228, 3.154, 5.551], [0.869, 4.255, 11.609], [7.602, 1.926, 7.186], [0.953, 1.858, 6.512], [0.559, 6.828, 10.658], [5.069, 4.354, 5.995], [8.763, 5.845, 9.86], [5.516, 1.365, 18.664], [10.113, 4.81, 12.409], [2.431, 1.623, 7.122], [10.278, 2.245, 7.566], [0.824, 1.185, 12.122], [8.207, 1.353, 10.873], [3.51, 1.493, 8.314], [5.62, 2.829, 5.674], [5.017, 1.381, 7.78], [8.863, 5.506, 16.386], [6.391, 3.737, 11.367], [8.871, 6.285, 6.016], [3.804, 5.1, 11.366], [0.86, 0.668, 10.548], [7.275, 6.494, 6.357], [7.16, 4.47, 12.596], [0.982, 8.088, 11.523], [2.263, 4.556, 7.612], [8.531, 4.134, 7.941], [6.928, 2.209, 11.372], [10.399, 9.663, 6.878], [6.222, 5.468, 5.602], [3.064, 0.186, 9.123], [3.327, 6.577, 15.099], [7.186, 9.444, 6.938], [10.082, 3.01, 18.473], [4.019, 10.051, 24.409], [3.982, 6.474, 20.689], [9.441, 7.796, 20.161], [9.256, 2.404, 22.407], [7.515, 7.611, 24.363], [7.521, 10.054, 24.411], [5.766, 3.652, 23.991], [5.72, 2.515, 20.302], [7.518, 0.994, 22.886], [9.453, 0.57, 19.058], [5.75, 6.444, 18.834], [4.017, 2.358, 24.358], [9.433, 8.804, 16.473], [4.021, 6.238, 22.885], [9.268, -0.126, 22.597], [0.527, 3.809, 20.577], [4.016, 4.801, 24.417], [3.945, 8.999, 20.537], [2.262, 2.398, 22.406], [0.522, 4.798, 24.421], [9.263, 7.652, 22.406], [5.77, -0.125, 22.594], [4.418, 3.375, 16.932], [6.204, 1.482, 15.864], [4.027, 1.223, 20.732], [2.222, 2.628, 20.358], [7.413, 6.521, 20.745], [9.569, 8.85, 14.534], [5.771, 8.903, 23.983], [5.764, 2.402, 22.403], [3.976, 5.199, 19.103], [7.516, 4.803, 24.421], [9.326, 2.391, 20.225], [7.816, 2.052, 17.842], [0.512, 2.356, 24.362], [9.265, 3.653, 23.996], [5.767, 7.987, 20.231], [5.77, 5.122, 22.601], [0.474, 9.117, 20.567], [7.518, 6.241, 22.891], [5.495, 0.974, 13.43], [2.22, 6.323, 18.763], [2.272, 8.9, 23.984], [0.522, 6.235, 22.889], [8.917, 9.812, 13.017], [2.352, 3.855, 18.58], [2.278, 7.647, 22.399], [7.511, 2.36, 24.364], [4.025, 7.609, 24.357], [9.27, 5.126, 22.609], [2.229, 7.846, 20.266], [4.018, 0.989, 22.884], [0.533, 4.961, 18.912], [0.552, 6.503, 20.69], [7.43, 1.283, 20.668], [0.556, 1.235, 20.796], [0.527, 7.606, 24.356], [3.988, 3.781, 20.522], [2.27, 5.12, 22.599], [9.269, 8.905, 23.989], [2.511, 0.658, 12.457], [3.557, 0.603, 16.856], [0.52, 10.047, 24.414], [7.297, 0.08, 18.696], [3.874, -0.11, 18.933], [1.103, 8.066, 16.162], [2.266, -0.128, 22.595], [0.517, 0.988, 22.888], [2.268, 3.652, 23.991], [10.333, 4.948, 16.839], [5.771, 7.651, 22.399], [7.739, 10.297, 10.682], [9.171, 5.939, 19.045], [7.352, 5.276, 19.221], [0.294, 0.748, 13.717], [1.709, 6.947, 14.686], [7.701, 4.706, 17.26], [0.128, -0.009, 19.947], [2.331, 4.926, 11.972], [1.699, 2.937, 15.941], [6.687, 1.115, 14.455], [0.596, 3.986, 15.634], [10.344, 8.263, 18.298], [7.718, 8.934, 20.024], [9.985, 4.608, 13.883], [8.26, 1.02, 14.265], [1.312, 8.324, 17.667], [7.713, 3.828, 20.367], [7.107, 8.979, 13.107], [0.815, 5.261, 14.647], [4.289, 0.145, 12.358], [1.675, 7.706, 12.932], [4.574, 6.35, 12.013], [7.86, 9.76, 17.059], [5.795, 7.7, 12.646], [6.42, 3.977, 15.138], [5.827, 3.993, 18.808], [8.576, 7.049, 16.559], [9.449, 1.738, 17.643], [5.61, 9.331, 18.714], [6.337, 2.978, 16.826], [2.402, 8.987, 18.528], [2.3, 1.348, 18.824], [2.881, 2.273, 17.122]]}, "run_times": ["melt and quench of 2 cells with the learned potential PET-MAD, 64 runs (177 atoms): 2,100 to 5,420 s each on 4 vCPUs (AMD EPYC, Intel Xeon).", "r²SCAN relaxation, 127 runs (177 atoms): 115 to 738 s each on 16 vCPUs (AMD EPYC, Intel Xeon).", "HSE06 single point, 4 runs (177 atoms): 435 to 541 s each on 16 vCPUs (AMD EPYC)."]}